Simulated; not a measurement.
{"formula": "YbNi4Au", "space_group": "F-43m", "property": "surface energy and work function", "of": {"face": "(1 1 0)", "termination": "half a plane of Ni, with YbNi2Au at 1.21 Å beneath it as cut"}, "method": {"name": "r²SCAN on a slab", "program": "dft", "known_error": "In our r²SCAN tests on four faces of Fe and Ni, work functions were 0.25 to 1.0 eV too low, and Fe's mean surface energy matched measurement; other magnets' are untested."}, "notes": ["The slab was started in the crystal's magnetic order, and no other was tried at the face.", "Its f electrons can settle in other orbitals than the crystal's, which isn't checked directly. In our tests that moved a metal's surface energy by about 0.1 J/m², and made an oxide's far too high.", "The surface stress is rough: in our test on one face of a metal, it went from 0.8 to 1.9 N/m with the mesh and the thickness.", "The moments are sizes, for each element's outermost atoms, however deep those lie. Each is within a sphere whose radius is about 0.4 of its atom's shortest bond, so a change in that bond at the face changes the value by that alone.", "The cut leaves half of one plane on each side, and a face that ends in a whole plane can have very different values.", "The cut breaks 23.8 Yb–Ni (2.86 Å), 17.9 Ni–Au (2.86 Å), 17.9 Ni–Ni (2.45 Å) and 6.0 Yb–Au (2.98 Å) bonds per nm², for the two new faces together.", "The slab is bare and stoichiometric. A learned potential (PET-OMat) chose its cut and starting positions, from which r²SCAN relaxed it. A reconstruction may have been missed, and no other thickness was tried.", "The values leave out spin–orbit coupling.", "The remaining notes are on the crystal's structure and ground state.", "r²SCAN binds trivalent Yb too weakly, by about 0.6 eV for each Yb atom beyond its usual error, and divalent YbCl₂ by 0.4, in our tests against measurement. It also puts Yb's filled 4f levels too high, which narrows the gap of a compound of divalent Yb or closes it.", "r²SCAN can give a metal moments that are too large, or that the real one lacks, and can choose the wrong order."], "caution": "Some of these results are doubtful; see the notes after them.", "structure": {"cell": {"a": 6.89}, "sites": [["Yb", "4a", 0, 0, 0], ["Ni", "16e", 0.6244, 0.6244, 0.6244], ["Au", "4c", 0.25, 0.25, 0.25]], "relaxed_in": "r²SCAN", "starting_structure": "a calculated one from the Materials Project", "slab": {"atoms": 30, "thickness_A": 12.2, "surface_cell": {"a": 4.87, "b": 6.89, "gamma": 90.0}}}, "values": {"surface_energy_J_per_m2": 1.8, "work_function_eV": 3.76, "tensile_surface_stress_averaged_over_directions_N_per_m": 1.5, "outer_atoms_move_out_from_slab_middle_A": {"Ni": -0.2}, "moment_within_spheres_of_topmost_atoms_μB": {"Ni": 0.69, "Yb": 0.35}, "their_moment_within_spheres_in_the_crystal_μB": {"Ni": 0.49, "Yb": 0.53}}, "ground_state": {"method": "r²SCAN", "program": "dft", "energy_above_hull_meV_per_atom": 67, "magnetic_order": "ferromagnetic", "kind_of_order_is_decided_in_this_method": false}, "notes_on_the_results": {"notes": ["Those differ slightly, which adds to the error of any difference between the runs, and can by itself fail a check.", "Another cut of this face gives 1.78 J/m², as the mean of its two sides.", "The remaining notes are on the crystal's structure and ground state.", "The magnetic order is undecided, since the lowest states are too close to rank with confidence.", "Spin–orbit coupling takes the ground state's density of states at the Fermi level from 1.56 to 1.98 per eV per atom. So large a change may come from a sharp peak, and is then unreliable."]}, "run_times": {"this_property": ["The learned potential PET-OMat, first guess at the structure, which DFT may not use (6 atoms): 9 s on 4 vCPUs (AMD EPYC).", "The learned potential PET-OMat, screening and relaxations of candidate slabs, 3 runs (at most 96 atoms): from 31 s (1 face) to 3.1 min (7 faces) on 16 vCPUs, summing to 4.2 min.", "r²SCAN relaxation in a fixed cell, 3 runs (spin-polarised, cell with vacuum, 5 steps): from 63 s (18 atoms, 64 k-points) to 3.6 min (30 atoms, 48 k-points) on 16 vCPUs (AMD EPYC), summing to 7.7 min.", "r²SCAN single point, 2 runs (18 atoms, 144 k-points, spin-polarised, cell with vacuum): 9.6 to 22 min each on 16 vCPUs (AMD EPYC).", "r²SCAN single point (30 atoms, 96 k-points, spin-polarised, cell with vacuum): 65 min on 32 vCPUs (Intel Xeon).", "r²SCAN single point, 2 runs (6 atoms, spin-polarised): 2.5 min (2,448 k-points) and 3.2 min (2,736 k-points) on 4 vCPUs (AMD EPYC).", "r²SCAN single point, 4 runs (spin-polarised): from 80 s (6 atoms, 2,592 k-points) to 4.3 min (30 atoms, 96 k-points, cell with vacuum) on 16 vCPUs (AMD EPYC), summing to 9.6 min.", "r²SCAN relaxation in a fixed cell (18 atoms, 64 k-points, spin-polarised, cell with vacuum, 5 steps): 41 min on 16 vCPUs (AMD EPYC).", "r²SCAN relaxation in a fixed cell (30 atoms, 48 k-points, spin-polarised, cell with vacuum, 5 steps): 4.6 h on 32 vCPUs (AMD EPYC).", "r²SCAN relaxation in a fixed cell, with its SCF unconverged (30 atoms, 48 k-points, spin-polarised, cell with vacuum): 18 min on 16 vCPUs (AMD EPYC).", "r²SCAN single point, with its SCF unconverged (30 atoms, 96 k-points, spin-polarised, cell with vacuum): 38 min on 16 vCPUs (AMD EPYC).", "Together these used 221 vCPU-hours.", "These runs were for 5 cuts of its faces together."]}}